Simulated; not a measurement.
{"formula": "EuSO4", "space_group": "Pnma", "property": "band gap", "method": {"name": "HSE06, without phonons or spin–orbit coupling", "program": "our DFT code", "known_error": "In our tests on three rock-salt chalcogenides of divalent europium, HSE06's gap was 1 to 1.5 eV narrower than the measured one, and we have no test on its other compounds."}, "notes": ["With divalent europium this gap depends on the code: VASP's is usually about 0.3 eV narrower than our DFT code's.", "HSE06 with spin–orbit coupling isn't set up here for magnets.", "The remaining notes are on the crystal's structure and ground state.", "r²SCAN can make the volume of a compound of divalent Eu 5% too small.", "Going by its formulas, the lowest mixture of competing phases holds more trivalent Eu than the crystal does. r²SCAN binds that ion too weakly, and so puts the crystal too low against that mixture, by up to about 100 meV per atom.", "r²SCAN puts europium's filled 4f states too high, so the real gap may be much wider than r²SCAN's.", "r²SCAN can choose the wrong magnetic order, or give one to a crystal that really has none."], "caution": "The crystal's structure or ground state is in some doubt; see the notes after the results.", "structure": {"cell": {"a": 8.35, "b": 5.353, "c": 6.881}, "sites": [["Eu", "4c", 0.184, 0.25, 0.1569], ["S", "4c", 0.0632, 0.25, 0.6842], ["O", "4c", 0.1961, 0.25, 0.5424], ["O", "4c", 0.406, 0.25, 0.9099], ["O", "8d", 0.0783, 0.0248, 0.8107]], "relaxed_in": "r²SCAN", "starting_structure": "a calculated one from the Materials Project"}, "values": {"band_gap_eV": 4.19, "gap_type": "direct", "valence_top_at": "Γ", "conduction_bottom_at": "Γ", "least_direct_gap_eV": 4.19, "band_gap_with_spin_orbit_eV": null}, "ground_state": {"method": "r²SCAN", "program": "our DFT code", "energy_above_hull_meV_per_atom": 0, "band_gap_eV": 1.87, "magnetic_order": "ferromagnetic", "kind_of_order_is_decided_in_this_method": false}, "notes_on_the_results": {"notes": ["Both edges belong to the majority spin.", "The remaining notes are on the crystal's structure and ground state.", "The magnetic order is undecided, since the lowest states are too close to rank with confidence.", "The gap depends on the order: in r²SCAN and on the same k-points, another state, with a net moment of 3.5 μB per formula unit, has a gap that is 0.09 eV wider."]}, "run_times": {"this_property": ["Our DFT code, HSE06 single point with band energies (24 atoms, 36 k-points, bands at 8 k-points, spin-polarised): 85 s on 16 vCPUs (AMD EPYC)."]}}